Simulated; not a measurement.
{"formula": "Sr2Pd3P3", "space_group": "Immm", "property": "Seebeck coefficient against doping and temperature", "of": {"carriers": "holes"}, "method": {"name": "Boltzmann equation at a constant relaxation time, on r²SCAN's bands with spin–orbit coupling", "program": "The DFT code and BoltzTraP2 26.3.1", "known_error": "In our tests on six undoped semimetals at 300 K, it had the wrong sign in four, and missed the measured coefficients by 9 to 177 μV/K. In later tests with the DFT code on ScAs and WSi₂, whose bands overlap by over 1 eV, it had the right signs, and missed their small coefficients by up to 7 μV/K. Our only test on a doped crystal whose bands overlap by over 0.1 eV in r²SCAN was Cu₃SbSe₄, which is really a semiconductor, and there it missed measured coefficients by up to 340 μV/K. Our checks add no k-points between the lines that a note describes, so a value can occasionally be off by several times what they show, above all where many bands cross near an edge, as in a supercell."}, "notes": ["Each mass is that of one parabolic band with as many holes and the same conductivity or Seebeck coefficient. Those are of the holes alone, and count the undoped crystal's own among them.", "The values without an axis are for grains of all orientations side by side.", "While one sign of carrier conducts, the coefficient depends on how the relaxation time changes with energy, and not on its length. The second set of values has scattering in proportion to the density of states, which in doped crystals missed measurements by more, nearly always falling short, and sometimes had the wrong sign. Among undoped semimetals it had the measured sign in CoSi, NbP, NbAs, TaAs and ScAs, but on r²SCAN's bands not in Fe₂VAl.", "Doping only moves the Fermi level in the static crystal's bands, which is crude at 10²¹ per cm³. Phonon drag and polarons are left out, and whether the crystal can be so doped or so heated isn't calculated.", "The remaining notes are on the crystal's structure and ground state.", "A measured crystal that otherwise matches it is reported with a distortion to a lower symmetry, which the calculated one lacks."], "caution": "Some of these results are doubtful; see the notes after them.", "structure": {"cell": {"a": 4.201, "b": 4.242, "c": 34.35}, "sites": [["Sr", "4i", 0, 0, 0.1775], ["Sr", "4j", 0.5, 0, 0.0727], ["Pd", "2a", 0, 0, 0], ["Pd", "2c", 0.5, 0.5, 0], ["Pd", "4j", 0.5, 0, 0.2508], ["Pd", "4j", 0.5, 0, 0.3899], ["P", "4i", 0, 0, 0.2887], ["P", "4i", 0, 0, 0.3544], ["P", "4j", 0.5, 0, 0.46]], "relaxed_in": "r²SCAN", "starting_structure": "a calculated one from the Materials Project"}, "values": {"net_doping_per_cm3": [1e+18, 1e+19, 1e+20, 1e+21], "seebeck_coefficient_microvolt_per_K": {"300 K": [0, 0, 0, 1], "600 K": [-1, 0, 0, 0], "900 K": [-2, -2, -2, -3]}, "seebeck_coefficient_with_scattering_by_density_of_states_microvolt_per_K": {"300 K": [-17, -17, -18, -28], "600 K": [-31, -31, -32, -40], "900 K": [-37, -37, -38, -46]}, "seebeck_coefficient_by_axis_microvolt_per_K": {"a": {"300 K": [-4, -4, -4, -3], "600 K": [-5, -5, -5, -5], "900 K": [-6, -6, -6, -7]}, "b": {"300 K": [-2, -2, -2, -5], "600 K": [-6, -6, -6, -11], "900 K": [-10, -10, -11, -16]}, "c": {"300 K": [22, 22, 24, 32], "600 K": [34, 34, 36, 44], "900 K": [37, 37, 39, 47]}}, "conductivity_over_relaxation_time_1e18_per_ohm_m_s": {"300 K": [190, 190, 190, 190], "600 K": [190, 190, 190, 190], "900 K": [190, 190, 190, 190]}, "conductivity_over_relaxation_time_by_axis_1e18_per_ohm_m_s": {"a": {"300 K": [260, 260, 260, 250], "600 K": [260, 260, 260, 260], "900 K": [260, 260, 260, 260]}, "b": {"300 K": [240, 240, 240, 230], "600 K": [230, 230, 230, 230], "900 K": [230, 230, 230, 220]}, "c": {"300 K": [62, 62, 63, 81], "600 K": [67, 67, 68, 81], "900 K": [72, 72, 73, 82]}}, "undoped_seebeck_coefficient_microvolt_per_K": {"300 K": 0, "600 K": -1, "900 K": -2}, "undoped_seebeck_coefficient_with_scattering_by_density_of_states_microvolt_per_K": {"300 K": -17, "600 K": -31, "900 K": -37}, "undoped_seebeck_coefficient_by_axis_microvolt_per_K": {"a": {"300 K": -4, "600 K": -5, "900 K": -6}, "b": {"300 K": -2, "600 K": -6, "900 K": -10}, "c": {"300 K": 22, "600 K": 34, "900 K": 37}}, "undoped_conductivity_over_relaxation_time_1e18_per_ohm_m_s": {"300 K": 190, "600 K": 190, "900 K": 190}, "undoped_conductivity_over_relaxation_time_by_axis_1e18_per_ohm_m_s": {"a": {"300 K": 260, "600 K": 260, "900 K": 260}, "b": {"300 K": 240, "600 K": 230, "900 K": 230}, "c": {"300 K": 62, "600 K": 67, "900 K": 72}}, "undoped_carriers_of_each_sign_per_cm3": {"300 K": 3.8e+21, "600 K": 3.8e+21, "900 K": 3.8e+21}, "fermi_level_below_the_valence_band_top_eV": {"300 K": [1.05, 1.05, 1.05, 1.11], "600 K": [1.04, 1.04, 1.05, 1.1], "900 K": [1.02, 1.03, 1.03, 1.09]}, "conductivity_mass_in_electron_masses": {"300 K": [1.0, 1.0, 1.1, 1.1], "600 K": [1.0, 1.0, 1.1, 1.1], "900 K": [1.0, 1.0, 1.1, 1.1]}, "seebeck_mass_in_electron_masses": {"300 K": [0.69, 0.7, 0.73, 1.1], "600 K": [0.69, 0.69, 0.71, 0.92], "900 K": [0.63, 0.63, 0.64, 0.75]}, "highest_power_factor_over_relaxation_time_1e10_W_per_m_K2_s": {"300 K": null}, "doping_at_that_power_factor_per_cm3": {"300 K": null}, "seebeck_coefficient_at_that_power_factor_microvolt_per_K": {"300 K": null}, "overlap_of_these_bands_eV": 1.67}, "ground_state": {"method": "r²SCAN", "program": "dft", "energy_above_hull_meV_per_atom": 0, "magnetic_order": "none"}, "notes_on_the_results": {"notes": ["The undoped crystal's own electrons and holes change the coefficient by 10 μV/K or more up to 10²¹ per cm³ at 300 K, up to 10²¹ at 600 K and up to 10²¹ at 900 K, and the second set's often at heavier doping and lower temperature too. Those values, of which some even have their sign reversed, hang on the overlap, and on giving electrons and holes the same relaxation time. r²SCAN can close a real gap.", "The bands have an overlap of 1.67 eV, against an overlap of 1.69 eV without spin–orbit coupling. A narrow gap or an overlap can change much with the method, and these results with it.", "The sums count the calculated bands' states within 1.2 eV of the band edges, with BoltzTraP2's limit on the Fermi function's argument (fd._FD_XMAX) set to 60. For the second set, our script finds the mean squared velocity at each energy in bins of 0.005 meV, on up to eight randomly shifted k-meshes.", "BoltzTraP2 interpolated the bands from 2,193 k-points that symmetry leaves distinct, and misses further points in and around the overlap by about 2 meV. The crystal's lattice planes lie up to 17.2 Å apart, so each k-point near a band edge was put on a line of 16 across the zone, at right angles to those planes. As a check, the sums were repeated with lines of half as many, and with a Fourier series that is smoother from one line to the next, and on a coarser mesh of the interpolated bands, each time with other random shifts. That changes the given tables of Seebeck coefficients and conductivities by 4% or less, with a coefficient's size taken as at least 86 μV/K and at most 500. Any that it changes by over 5%, or doesn't give, is null, as is an axis's coefficient wherever its conductivity is. So is any mass or power factor that rests on one, or itself changes by over 10%, or whose best doping isn't settled.", "If the real crystal has a gap, even HSE06 may leave it too narrow or closed, since the structure was relaxed without one, which can move the bonds that set it.", "The undoped values hang on the overlap, and the coefficient above all on the assumption that electrons and holes have the same relaxation time.", "The highest power factor is sought among the dopings of 10¹⁷ to 10²¹ per cm³ that give the coefficient the carriers' own sign, and leave the Fermi level within 0.5 eV of the overlap. At 600 and 900 K there is no such doping."]}, "run_times": {"this_property": ["r²SCAN+SOC single point with band energies, 13 runs (16 atoms, 192 k-points): from 44 s (bands at 36 k-points) to 6.6 min (bands at 212 k-points) on 16 vCPUs, summing to 41 min.", "BoltzTraP2, band interpolation and Boltzmann transport, 4 runs (16 atoms, 19 bands): from 86 s to 2.3 min (both of those: 2,193 irreducible k-points) on 4 vCPUs, summing to 8.2 min.", "Together these used 12 vCPU-hours."]}}